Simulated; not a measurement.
{"material": "amorphous Sb₃₄Ge₃₁Te₃₅", "nominal_atomic_percent": {"Ge": 31.0, "Sb": 34.0, "Te": 35.0}, "how_its_cells_were_made": "A learned potential (a NEP) cooled 6 melts of about 100 atoms (starting temperature 1200 K) at 0.7 K/ps, under 0.3 GPa, and another, PET-MAD, annealed them. VASP, in r²SCAN+rVV10 without spin, then relaxed each glass's atoms and volume at 0 K. The melts were cooled under a load, which was chosen to bring six trial glasses near their measured densities. So fast a quench leaves more disorder than a real glass has, and the composition may really crystallise or unmix.", "cells": 6, "density": {"method": "The volume that VASP's r²SCAN+rVV10 gave after the learned potential's quench.", "known_error": "It was about 4% under the measured density in 32 chalcogenide glasses and films.", "g_per_cm3": 5.77}, "thermal_conductivity": {"method": "Calculated by the harmonic theory of Allen and Feldman, in r²SCAN+rVV10 without spin, by our plane-wave PAW DFT code. That relaxed each cell's atoms again at its volume, to 0.003 eV/Å, and found its force constants by perturbation theory, at 300 eV and Γ. They were interpolated to 4×4×4 wavevectors. The long-ranged forces of the Born charges are left out in every cell, and the levels there are smeared by 0.05 eV. A mode's diffusivity sums its couplings to the others by the heat flux, and we gave that sum's delta function a Gaussian's standard deviation of 0.31 to 0.32 meV, which is four spacings of the lower half of the modes. The modes have Bose–Einstein statistics, and the structure is frozen at every temperature. Anharmonicity, the long free paths of sound waves, any electrons' heat and a film's interfaces are left out.", "known_error": "It usually reads low, and it failed its check on changes. For about 35 chalcogenide glasses and films at room temperature, it gave a median of about 0.75 of the measured value, and 0.6 to 1.15 for eight in ten. Most bulk selenides read about 0.7, as did Ge₂Sb₂Te₅, the best-measured film, while one laboratory's films and two Te-rich glasses mostly read high. It followed the changes among bulk Ge–Ga–Se glasses, but among like tellurides it did worse than assuming none. Other temperatures are unchecked, and many such glasses soften or crystallise below 600 K.", "numerical_tests": "In tests on about ten chalcogenide cells, another k-point moved the value at 300 K by up to 4%, and the recommended 500 eV by about 1% at most. Leaving out the Born charges' forces lowered it by 2 to 6%. VASP's force constants, with our own sum, gave 7% more in one cell. Twice the atoms moved GeSe₂'s by −1 ± 3%.", "at_300_k_w_per_m_k": 0.163, "its_standard_error_over_the_cells": 0.002, "by_cell_at_300_k_w_per_m_k": {"1": 0.165, "2": 0.154, "3": 0.168, "4": 0.159, "5": 0.166, "6": 0.164}, "thermal_diffusivity_at_300_k_mm2_per_s": 0.127, "by_temperature_w_per_m_k": {"100 K": 0.152, "150 K": 0.158, "200 K": 0.161, "250 K": 0.162, "300 K": 0.163, "400 K": 0.163, "500 K": 0.164, "600 K": 0.164}, "notes_on_the_results": {"cautions": ["Cell 4: Its response to a field was very uneven, or off by over 10% by the program's estimate, so it was run again without the field."]}}, "minimum_thermal_conductivity": {"method": "Cahill and Pohl's formula, for comparison, with the speeds of sound from Voigt's averages of VASP's r²SCAN+rVV10 elastic constants. For those a learned potential proposed how the ions follow a strain.", "known_error": "It reads high. For about 35 chalcogenides, the value at 300 K was a median 1.3 times the measured one, and 1.1 to 2.1 for eight in ten. Such cells' Young's moduli average about 14% under the measured ones, so the speeds are probably a little low.", "longitudinal_and_transverse_speeds_km_per_s": [2.64, 1.48], "at_300_k_w_per_m_k": 0.31, "at_high_temperature_w_per_m_k": 0.31}, "thermodynamics": {"method": "Our harmonic sums over the same r²SCAN+rVV10 modes of our DFT code, at constant volume.", "known_error": "They weren't checked against measurements. They leave out anharmonicity, expansion, the glass transition and the configurational entropy.", "heat_capacity_j_per_g_k": {"100 K": 0.18, "150 K": 0.204, "200 K": 0.214, "250 K": 0.22, "300 K": 0.223, "400 K": 0.226, "500 K": 0.227, "600 K": 0.228}, "vibrational_entropy_at_300_k_j_per_k_and_mole_of_atoms": 45.7, "zero_point_energy_mev_per_atom": 21.0}, "vibrations": {"method": "Our sums over the same harmonic r²SCAN+rVV10 modes and Allen–Feldman diffusivities of our DFT code, with the cells pooled. A participation ratio is 1 where all atoms share a mode's energy equally.", "known_error": "They weren't checked against measurements. In four cells of various glasses, VASP's wavenumbers agreed within about 5 cm⁻¹ (root mean square). So small a cell describes the lowest band poorly, and overstates a localised mode's participation ratio.", "columns": ["per cent of the modes", "their mean diffusivity in mm²/s", "per cent of the conductivity at 300 K", "their mean participation ratio at Γ"], "by_wavenumber_per_cm": {"0 to 20": [1.9, 0.61, 9.7, 0.3], "20 to 40": [9.8, 0.311, 24.8, 0.43], "40 to 60": [15.2, 0.224, 27.5, 0.48], "60 to 80": [15.5, 0.164, 20.5, 0.48], "80 to 100": [8.7, 0.098, 6.8, 0.35], "100 to 120": [5.5, 0.055, 2.4, 0.22], "120 to 140": [7.8, 0.044, 2.7, 0.22], "140 to 160": [10.1, 0.039, 3.1, 0.21], "160 to 180": [6.9, 0.022, 1.2, 0.15], "180 to 200": [5.4, 0.014, 0.6, 0.09], "200 to 220": [6.3, 0.012, 0.6, 0.08], "220 to 240": [3.6, 0.006, 0.2, 0.05], "240 to 260": [2.1, 0.005, 0.1, 0.05], "260 to 280": [1.2, 0.001, 0.0, 0.03], "280 to 300": [0.1, 0.0, 0.0, 0.03]}}, "run_times": ["r²SCAN+rVV10 relaxation, perturbation theory and Allen–Feldman sums in our DFT code, 6 runs (100 atoms): 950 to 1,113 s each on 16 vCPUs (AMD EPYC).", "r²SCAN+rVV10 relaxation, perturbation theory with a field and Allen–Feldman sums in our DFT code (100 atoms): 1,087 s on 16 vCPUs (AMD EPYC)."]}